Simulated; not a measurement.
{"formula": "Yb2Pd2In", "space_group": "P4/mbm", "property": "optical response and colour of a metal", "method": {"name": "r²SCAN", "program": "dft", "known_error": "In our tests on 21 metals, its reflectance near 633 nm missed the measured one by 4 percentage points in the median, but by 19 to 28 in copper, TiN and AuAl₂, and in an earlier test by 38 in VN."}, "notes": ["The spectrum is that of independent particles, without local fields or spin–orbit coupling. The free electrons' damping isn't calculated, but taken as 0.1 eV. The transitions between bands are smeared by 0.1 eV, and their lifetimes, which would smooth peaks and dips, are left out.", "A reflectance is a flat surface's at normal incidence, and the colour is that of its mirror reflection in daylight. They and ε are means over polarisations. The film is free-standing and has that mean ε, and the sunlight is AM1.5G. The sphere is far smaller than the wavelength, and a value for a range is a mean over photon energy. The dip is the lowest clear local minimum from 390 to 750 nm, and its place is only rough.", "Correlation, which makes the electrons of a narrow f band heavier, is left out, so the real plasma energies are probably lower. r²SCAN misplaces the f levels of Yb, so the transitions from or to them are unreliable.", "The lowest plasmon is taken as the first energy at which ε₁ rises through zero with an ε₂ under 2, or under 5 if that zero is sharp. The strongest peak of energy loss can lie far higher. Over 8 eV ε₁ often grazes zero, so the plasmon can be many eV wide, and another zero could have counted. Its energy hasn't been tested against measurement.", "The remaining notes are on the crystal's structure and ground state.", "r²SCAN binds trivalent Yb too weakly, by about 0.6 eV for each Yb atom beyond its usual error, and divalent YbCl₂ by 0.4, in our tests against measurement. It also puts Yb's filled 4f levels too high, which narrows the gap of a compound of divalent Yb or closes it."], "caution": "The crystal's structure or ground state is in some doubt; see the notes after the results.", "structure": {"cell": {"a": 7.497, "c": 3.875}, "sites": [["Yb", "4g", 0.1699, 0.6699, 0], ["Pd", "4h", 0.3684, 0.8684, 0.5], ["In", "2b", 0, 0, 0.5]], "relaxed_in": "r²SCAN", "starting_structure": "a calculated one from the Materials Project"}, "values": {"unscreened_plasma_energy_of_free_electrons_eV": 3.1, "polarisation_of_plasmon_and_onset": "none, as they are those of the mean ε", "lowest_plasmon_eV": 11.84, "interband_onset_eV": null, "reflectance_percent": {"450 nm": 51, "550 nm": 65, "633 nm": 65, "650 nm": 64}, "permittivity_at_633_nm": {"ε1": -9.5, "ε2": 16}, "dip_in_reflectance": {"wavelength_nm": 410, "reflectance_percent": 44}, "interband_ε2": {"0.5 eV": 111, "0.75 eV": 79, "1 eV": 42, "1.25 eV": 31, "1.5 eV": 22, "2 eV": 15, "3 eV": 7.6, "5 eV": 4.7}, "plasmonic_quality_−ε1/ε2_at_633_nm": 0.61, "colour_CIELAB": {"L*": 84, "a*": -3, "b*": 12, "C*": 12}, "sunlight_absorbed_by_an_opaque_piece_percent": 33, "daylight_through_a_10_nm_film_percent": 33, "width_of_hyperbolic_range_eV": 0.0, "absorption_of_a_small_sphere_in_water_um2_per_um3": {"400 to 700 nm": 26, "700 to 1350 nm": 4.6}, "mean_interband_ε2_from_800_to_2500_nm": 55}, "ground_state": {"method": "r²SCAN", "program": "dft", "energy_above_hull_meV_per_atom": 3, "magnetic_order": "none"}, "notes_on_the_results": {"notes": ["With the transitions between bands, the lowest plasmon lies at 11.84 eV, where the mean ε₁ rises through zero and ε₂, with the free electrons' part, is 1.1.", "The mean ε₂ of the transitions between bands is already over 1 at 0.3 eV, the lowest energy that is looked at, so no onset is given. A clear window, in which it stays under 1 just above the plasmon, is looked for only where the plasmon lies under 5 eV.", "At 633 nm, by axis, ε is −13 + 15i across c and −3.6 + 17i along c. Depending on the polarisation, it reflects 69% across c and 56% along c, a contrast of 13 points.", "The absorption of a small sphere of it in water has no strong, clear peak between 0.5 and 5 eV, but rises to 94 μm² per μm³ by 5 eV. The sphere's plasmon needs ε₁ near −3.5 and a small ε₂.", "From 6.77 eV to 7.55 eV, ε₁ is negative for one polarisation and positive for another, and that is the widest of several such stretches. But to count as hyperbolic it has to be larger in size than ε₂ in both, and no such range is 0.05 eV wide. Within that stretch it comes nearest at 7.24 eV, where ε is −0.64 + 3.1i across c and 0.48 + 3.5i along c.", "The remaining notes are on the crystal's structure and ground state.", "Spin–orbit coupling takes the ground state's density of states at the Fermi level from 0.82 to 3.12 per eV per atom. So large a change may come from a sharp peak, and is then unreliable."]}, "run_times": {"this_property": ["r²SCAN single point with independent-particle optics (10 atoms, 256 k-points, 102 empty bands): 41 min on 4 vCPUs (AMD EPYC)."]}}